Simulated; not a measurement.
{"step": "Al(CH3)ClI* → AlClI* + CH3*", "face": "Al₃Ta(110)", "about": "Part of a network of reactions for the thermal atomic layer deposition of Al3Ta on itself. The slab was cut from the crystal at rev-vdW-DF2's lattice (a = 3.846, c = 8.550 Å), and is 8.1 Å thick, with its lowest 57% of atoms held and Al outermost. In rev-vdW-DF2 it had the lowest surface energy of 23 endings of 9 low-index faces that aren't polar, each in its smallest cell, at chemical potentials midway between those of the film's equilibria with its two neighbouring solids. In rev-vdW-DF2's tests of this slab with Cl, CO and an adatom, a finer k-mesh than the energies' moved an energy of adsorption by up to 0.01 eV (0.7%), a wider cell (where the site was the same) by 0.01 eV (0.6%), and more held layers by 0.04 eV (2.3%), where the percentages are of those energies' mean size.", "method": "Plane-wave PAW DFT in our DFT code. rev-vdW-DF2 made the structures and vibrations, from starts that learned potentials proposed, and r²SCAN+rVV10, optB88-vdW and RPBE are single points on those structures. optB88-vdW is close kin to rev-vdW-DF2, so their agreement shows little, and RPBE has no dispersion, so it binds large fragments too weakly. A star marks what is adsorbed. Each fragment is alone in its cell on a clean face, where a film that grows is crowded and rough. Energies are electronic, with no zero-point energy unless they say so. The slab is Al66Ta18, with its lowest 48 atoms held, in a cell of 1.40 nm² by 25 Å, with a dipole correction. Its k-mesh is 2×2 shifted for structures and 3×3 for energies, which are extrapolated from a Gaussian smearing of 0.2 eV. Each energy had a search for lower electronic states. rev-vdW-DF2's also tested for a magnet, and the other methods have spin only where it found one. Wavenumbers are with the slab held still, so by the reduced mass the stretch of a bond to one of its atoms is too low, by up to about half where that atom is much the lighter. Reactants and products are each at their lowest found, and apart, from runs that aren't among those timed here. Free molecules and solids were relaxed in rev-vdW-DF2 too, in cells and meshes of their own, and each method has one cutoff for them and the slab. Atoms count as bonded within 1.22 times the sum of their covalent radii plus 0.1 Å, and hollows of different stacking aren't told apart.", "search": "The learned potential PET-MAD began 18 scans and 40 guesses with the bonds half made, and refined the lowest, which it also tried at 24 other places. Another learned potential climbed from 32 copies of the lowest tops. DFT tried 5 of the lowest paths, and a lower one may exist. Moves between sites and conformers are taken to be faster than the step. One calculator jumped between all these structures, which is the likely cause of any warning on its trajectory's energy.", "known_errors": ["Against 15 barriers of small molecules on Ru, Rh, Ir and NiAl, derived from measurements (three are those of functionals that match molecular beams, one of them RPBE), the mean absolute error was 0.41 eV (46% of the mean size) in rev-vdW-DF2, 0.50 (55%) in r²SCAN+rVV10, 0.35 (39%) in optB88-vdW and 0.16 (18%) in RPBE. On average rev-vdW-DF2 put the 7 from the gas 0.56 eV (77%) too low, the 5 splittings on the surface 0.29 eV (31%) too low and the 3 recombinations 0.28 eV (22%) too high. In rev-vdW-DF2, 29 differences between them of over 0.2 eV (0.87 on average) were 58% off, and 86% had the right sign. So rev-vdW-DF2 missed our pass mark (0.2 eV and 25%, with differences under 50% off and 85% right in sign). RPBE met it. Trends between faces are barely tested. No measured case had a halogen, a precursor or a large ligand, or was on Mo or a silicide.", "In all 26 whole reactions that were checked against tabulated enthalpies (of metal halides, carbonyls and RuO₄), all four methods put the way from the gaseous precursor to the film too far uphill, by a mean 1.6 to 1.9 eV a molecule (47% to 57% of the mean size). Their spread doesn't show this error, and how it's shared among the steps is unknown.", "A random 162 steps were searched again on PET-MAD alone, about three times as hard and from another seed. In rev-vdW-DF2 its top was over 0.1 eV lower (about 14% of a typical barrier) in 24, and that much higher in 11. Only 10 of the lower ones were converged saddles that lead to the products, and those were at most 0.5 eV lower.", "As a test of the program alone, VASP made r²SCAN+rVV10 single points on the same structures for 1099 steps of smaller fragments without spin. Its barriers differed from our DFT code's by a mean 0.004 eV (0.6% of their mean size), and by at most 0.03."], "outcome": "The top is a saddle that was converged on DFT's forces, with a negative curvature along its mode. DFT relaxations from its two sides gave the structures before and after it. Those could stop at 0.05 eV/Å, so either may be a shelf and no true minimum.", "top_above_the_reactants_eV": {"optB88-vdW": 0.79, "RPBE": 0.77}, "top_above_the_free_molecule_eV": {"r²SCAN+rVV10": -1.48, "optB88-vdW": -1.3, "RPBE": -0.41, "signs": "agree"}, "reaction_energy_eV": {"rev-vdW-DF2": 0.57, "r²SCAN+rVV10": 0.66, "optB88-vdW": 0.57, "RPBE": 0.45, "range": "0.21 eV, 37% of their mean size (0.09 eV without RPBE)", "signs": "agree"}, "rates": {"about": "By transition-state theory, at kT/h over the highest in free energy of the top and the two sides, with no tunnelling, diffusion or count of equivalent paths. Where two fragments meet, a constant is per site, and is to be multiplied by both coverages. The adsorbate's atoms vibrate harmonically on a rigid slab, with imaginary modes and those under 50 cm⁻¹ raised to that, which understates the entropy of what is loosely bound.", "°C": [200, 300, 400], "forward": {"rev-vdW-DF2_zero_point_change_to_the_top_eV": -0.03, "rev-vdW-DF2_prefactor_over_the_top_at_300_°C_per_s": "2.5e+12", "log10_rate_constant_per_s": {"rev-vdW-DF2": [4.8, 6.1, 7.1], "r²SCAN+rVV10": [4.7, 6.1, 7.0], "optB88-vdW": [4.3, 5.7, 6.8], "RPBE": [4.6, 6.0, 6.9], "range": [0.5, 0.4, 0.3], "range_without_RPBE": [0.5, 0.4, 0.3]}}, "backward": {"rev-vdW-DF2_zero_point_change_to_the_top_eV": -0.02, "rev-vdW-DF2_prefactor_over_the_top_at_300_°C_per_s": "5.0e+11", "log10_rate_constant_per_s": {"rev-vdW-DF2": [10.0, 10.3, 10.5], "r²SCAN+rVV10": [10.9, 11.0, 11.1], "optB88-vdW": [9.5, 9.9, 10.2], "RPBE": [8.5, 9.1, 9.5], "range": [2.4, 1.9, 1.6], "range_without_RPBE": [1.4, 1.1, 0.9]}}, "from_the_gas": {"about": "Of an ideal gas that is trapped at every collision, and then either leaves or takes this step, on 15 sites a nm².", "collisions_per_site_and_s_at_10_Pa": [5600.0, 5100.0, 4700.0], "log10_chance_per_collision": {"rev-vdW-DF2": [0.0, 0.0, 0.0], "r²SCAN+rVV10": [0.0, 0.0, 0.0], "optB88-vdW": [0.0, 0.0, 0.0], "RPBE": [-1.3, -1.9, -2.3], "range": [1.3, 1.9, 2.3], "range_without_RPBE": [0.0, 0.0, 0.0]}}}, "in_rev-vdW-DF2": {"apart": {"Al(CH3)ClI*": "Al to 4 Al and 1 Ta; Cl to 1 Al; I to 1 Al", "AlClI*": "Al to 4 Al and 1 Ta; Cl to 1 Al; I to 1 Al", "CH3*": "C to 1 Al"}, "along_the_path": {"before": {"eV_against_the_top_on_the_structures_mesh": -0.53, "parting_Al1–C2_Å": 2.0, "bonded": "Al to 3 Al and 1 Ta; Cl to 1 Al; I to 1 Al"}, "top": {"eV_against_the_top_on_the_structures_mesh": 0.0, "parting_Al1–C2_Å": 3.58, "bonded": "Al to 4 Al and 1 Ta; C to 2 Al; Cl to 1 Al; I to 1 Al"}, "after": {"eV_against_the_top_on_the_structures_mesh": -0.22, "parting_Al1–C2_Å": 4.75, "bonded": "Al to 4 Al and 1 Ta; C to 1 Al; Cl to 1 Al; I to 1 Al"}}, "at_the_top": {"bonds_to_the_slab_Å": {"Al1–Ta(s)": [2.6], "Al1–Al(s)": [2.82, 2.89, 2.96, 3.08], "C2–Al(s)": [2.19, 2.26], "Cl6–Al(s)": [2.63], "I7–Al(s)": [3.13]}, "own_bonds_Å": {"C2–H3": 1.11, "C2–H4": 1.11, "C2–H5": 1.1, "Al1–Cl6": 2.25, "Al1–I7": 2.6}, "bader_charge_e": -1.29, "bader_charges_e": {"Al1": 1.09, "C2": -0.88, "H3": 0.02, "H4": 0.01, "H5": 0.03, "Cl6": -0.85, "I7": -0.7}, "work_function_eV": {"clean": 4.01, "with_it": 4.12}, "d_band_centre_of_the_bonded_atoms_when_clean_eV": 0.47, "largest_move_of_a_slab_atom_Å": 0.1, "wavenumbers_cm-1": "24 32 48 65 78 106 132 139 159 215 341 346 387 425 616 1181 1360 1375 2843 2887 3006", "structure_Å": "Al1 0.00 0.00 1.38; C2 -2.89 -2.05 1.86; H3 -3.67 -2.69 2.32; H4 -1.98 -2.55 2.26; H5 -2.95 -1.04 2.30; Cl6 -1.28 1.40 2.58; I7 1.23 -1.53 3.07; Ta(s) -0.13 -0.14 -1.22; Al(s) 1.28 -2.31 0.04; Al(s) -1.52 2.07 0.06; Al(s) -1.56 -2.29 0.04; Al(s) 1.30 2.08 -0.03; Al(s) -4.16 -2.25 0.09"}}, "notes": ["No barrier was sought between the gas and its adsorbed state."], "doubts": ["Some of these results are doubtful; see the notes after them."], "notes_on_the_results": {"doubts": ["On a rigid slab the saddle has no imaginary mode, so its lowest one is left out of the rates."]}, "run_times": ["a search for a fragment's poses with the learned potential PET-MAD (91 atoms): 751 s on 16 vCPUs (Intel Xeon).", "a search for a step's saddles with the learned potential PET-MAD (91 atoms): 763 s on 16 vCPUs (AMD EPYC).", "rev-vdW-DF2 search for a saddle and its ends in our DFT code, with the learned potential PET-MAD choosing the steps, 2 runs (91 atoms): 916 to 4,837 s each on 16 vCPUs (Intel Xeon).", "rev-vdW-DF2 relaxation of a slab in our DFT code (84 atoms): 35 s on 16 vCPUs (AMD EPYC).", "rev-vdW-DF2 single point on a slab in our DFT code, with a search for lower electronic states, 3 runs (84 to 91 atoms): 18 to 240 s each on 16 vCPUs (AMD EPYC).", "r²SCAN+rVV10 single point on a slab in our DFT code, with a search for lower electronic states, 2 runs (84 to 91 atoms): 126 to 215 s each on 16 vCPUs (AMD EPYC, Intel Xeon).", "optB88-vdW single point on a slab in our DFT code, with a search for lower electronic states, 2 runs (84 to 91 atoms): 29 to 54 s each on 16 vCPUs (AMD EPYC).", "RPBE single point on a slab in our DFT code, with a search for lower electronic states, 2 runs (84 to 91 atoms): 28 to 149 s each on 16 vCPUs (AMD EPYC, Intel Xeon).", "searches for saddles and their ends with a learned potential, and not DFT (91 atoms): 30 s on one shared H100.", "rev-vdW-DF2 force constants of an adsorbate by finite differences in our DFT code, 2 runs (91 atoms): 328 to 954 s each on 16 vCPUs (AMD EPYC, Intel Xeon)."]}